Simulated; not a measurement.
{"material": "amorphous SiO₂/largely crystalline HfO₂ with an oxide layer of 50% U and 50% Zr", "family": "dipole layers between amorphous silica and largely crystalline hafnia", "design": {"dopant": "U", "codopant": "Zr", "share": 50}, "added_cations_1e14_per_cm2": {"U": 3.63, "Zr": 3.63}, "method": "Learned potentials made this structure. NEP89 quenched the two films, and PET-MAD relaxed them, and then, with every mass set to 25 u, melted the middle of the stack at 5000 K, held it at 3200 K for 4.5 ps, cooled it to 1400 K in 9 ps and then to 100 K, and relaxed it. r²SCAN at 500 eV (PAW, Γ point, dipole correction) then relaxed it for up to 12 steps, towards 0.12 eV/Å. Atoms tagged 0 stayed where the potentials put them, and those tagged 2 moved as one body. The undoped stacks' and crystalline oxides' values were calculated beforehand in the DFT code, with the same PAW files. A threshold shift is the vacuum step of a blank, which is the same stack with a layer of HfO₂, less this stack's.", "check_against_measurements": "This method missed its check: for six elements, differences between mean shifts were 0.32 V off, where 0.25 was allowed and predicting no change gives 0.44. That supports a large change's direction, and not its size. The other quantities are unchecked. No measured shift was compared for U. No measured shift was compared for Zr.", "limits": "There is no silicon channel, gate metal or fixed charge, and the layer was put at the interface by hand. The potentials have no explicit long-range electrostatics. PET-MAD's energies favour large dipoles more than r²SCAN's do, so it probably exaggerates differences between layers. The slab's free faces can set its gap. The melt's height is fixed by an assumed volume for each oxide, which the added thickness mostly repeats.", "note": "This is one small glass. Its step scatters from glass to glass by 0.6 to 1.2 V, depending on the layer, so only the mean of many is a prediction. A state's shares are as the DFT code divides it among the atoms, and another division would give other shares.", "zero_of_the_shifts": "The blank only adds HfO₂ to HfO₂, which should shift nothing, yet its vacuum step lies 0.26 ± 0.05 V from that of the stack with no layer, for an unknown cause. So the zero of these shifts is unsure by about that much, and those from the blank were mostly more negative than the measured ones. This layer's mean shift is negative from the blank and positive from the stack with no layer, so the calculation doesn't show which way it moves a threshold.", "threshold_shift_of_all_cells_V": {"mean": -0.184, "standard_error": 0.067, "cells": 123, "mean_from_the_stack_with_no_layer": 0.084}, "r2SCAN": {"vacuum_step_hafnia_less_silica_eV": -0.392, "slab_gap_eV": 1.557, "highest_filled_state_shares": {"O": 0.95, "Si": 0.0, "Hf": 0.05, "Zr": 0.0, "U": 0.0}, "lowest_empty_state_shares": {"O": 0.09, "Si": 0.0, "Hf": 0.0, "Zr": 0.0, "U": 0.91}, "threshold_shift_V": -1.133, "largest_force_left_eV_per_angstrom": 2.907, "dopants": {"U": {"effective_coordination_number": 4.13, "oxygen_bond_angstrom": 1.984, "share_of_its_oxygens_on_Si": 0.17, "share_of_its_oxygens_on_Hf": 0.56}, "Zr": {"effective_coordination_number": 5.04, "oxygen_bond_angstrom": 2.054, "share_of_its_oxygens_on_Si": 0.37, "share_of_its_oxygens_on_Hf": 0.53}}, "Si_O_Si_bridges": 43, "oxygens_on_one_Si": 10, "O_O_bonds": 0}, "structure_from_the_learned_potentials": {"cell_angstrom": [10.5, 10.5, 30.0], "elements": "O Si Si O O O Si O O O O Si O Si Si O Si Si O O O Si Si O O O O O O O O O Si O O O Si Si O O O Si O O O O Si O Si O Si O O O O Si O O Si Si O O Si Si O O Si O Si O O O Hf O O Hf O O Hf O O O Hf Hf Hf O O Hf O O Hf O O Hf O O O Hf O O O O O O Hf Hf O O O O O O O O O O O Hf Hf O O O O O O Hf Hf O O Hf O O Hf Hf Hf O O O O Hf O Hf Hf Hf Zr O O O O O U Zr O O O U U O O O O Zr O O U O O O O O Zr O", "tags": "1101111001111010111110111011011110010100000000110000011001111100100100001221221122211221221112221111111221112112122212211121221222112222211112211111111111111111111111111111", "positions_angstrom": [[1.762, 2.942, 9.75], [2.249, 8.382, 9.38], [0.545, 3.571, 8.91], [0.945, 2.903, 12.132], [10.25, 4.444, 10.033], [8.781, 2.622, 11.743], [4.641, 1.991, 11.788], [4.433, 6.752, 5.323], [5.133, 9.379, 5.819], [8.522, 9.434, 10.422], [4.862, 5.496, 9.561], [9.477, 5.632, 10.822], [6.973, 7.704, 14.342], [8.955, 9.348, 6.96], [7.204, 9.046, 11.282], [5.259, 4.156, 5.379], [1.526, 6.753, 11.76], [7.42, 9.266, 14.314], [4.689, 1.879, 15.968], [4.279, 1.469, 13.285], [8.356, 5.129, 11.829], [8.358, 6.497, 8.213], [3.688, 2.089, 14.711], [6.2, 2.444, 11.755], [2.126, 5.247, 11.396], [4.256, 7.725, 7.76], [8.918, 6.627, 9.688], [2.008, 6.996, 13.286], [6.817, 6.023, 8.137], [4.475, 1.053, 10.465], [10.432, 6.538, 11.742], [7.43, 9.745, 12.733], [4.847, 10.306, 9.494], [9.848, 2.943, 7.936], [9.446, 10.3, 8.174], [2.282, 1.346, 15.089], [4.066, 5.213, 5.757], [2.102, 3.615, 11.218], [5.896, 3.523, 7.789], [5.955, 1.586, 5.864], [10.474, 4.151, 5.646], [6.244, 3.152, 6.243], [1.408, 8.662, 7.997], [2.59, 8.597, 5.756], [10.284, 9.016, 6.034], [8.441, 7.936, 7.533], [7.479, 2.623, 10.775], [10.272, 0.946, 10.503], [6.064, 0.06, 6.477], [7.864, 3.404, 6.057], [1.165, 8.214, 6.464], [2.559, 4.74, 5.309], [1.379, 4.453, 7.813], [7.784, 1.385, 9.728], [3.62, 3.222, 11.542], [1.242, 4.994, 6.261], [0.971, 6.608, 6.292], [2.534, 6.759, 9.252], [10.196, 1.829, 11.905], [9.016, 0.283, 9.673], [5.938, 9.454, 10.34], [7.118, 3.982, 9.916], [9.262, 3.897, 6.721], [3.867, 6.323, 8.55], [3.43, 9.487, 9.432], [5.434, 0.229, 7.977], [4.122, 8.143, 6.162], [1.687, 8.176, 10.912], [6.134, 4.733, 8.851], [9.126, 5.378, 7.363], [7.634, 10.082, 6.32], [3.843, 5.244, 7.356], [1.837, 9.958, 17.26], [5.392, 7.659, 22.874], [5.39, 10.383, 22.68], [3.694, 2.313, 19.094], [8.891, 7.659, 22.872], [7.143, 5.173, 24.635], [0.3, 7.68, 19.245], [6.85, 6.41, 21.015], [8.894, 10.382, 22.681], [0.14, 2.732, 24.685], [8.891, 3.88, 24.262], [5.134, 4.784, 17.292], [7.269, 2.146, 19.095], [3.64, 5.174, 24.635], [8.889, 2.408, 22.872], [1.456, 4.81, 17.338], [3.64, 7.982, 24.687], [7.141, 2.731, 24.691], [8.98, 10.073, 20.635], [0.199, 8.967, 20.836], [1.63, 9.097, 15.188], [8.892, 9.129, 24.264], [0.142, 7.981, 24.687], [0.142, 10.424, 24.638], [8.868, 0.707, 19.03], [2.076, 5.156, 20.516], [5.632, 6.031, 18.754], [3.716, 9.77, 16.896], [7.206, 9.086, 20.824], [8.78, 6.124, 19.262], [9.651, 6.55, 14.493], [0.14, 5.174, 24.635], [1.892, 3.879, 24.262], [6.807, 7.744, 19.329], [3.741, 6.175, 21.025], [5.5, 3.406, 18.906], [7.141, 10.422, 24.638], [5.054, 8.616, 19.671], [3.341, 3.676, 14.474], [8.893, 5.133, 22.678], [8.771, 3.348, 18.446], [1.892, 10.382, 22.68], [5.392, 5.133, 22.679], [5.392, 2.408, 22.875], [7.117, 1.106, 20.931], [5.392, 3.88, 24.262], [7.141, 6.544, 23.162], [8.931, 8.656, 18.986], [1.811, 6.344, 18.742], [10.355, 3.543, 21.266], [1.892, 2.408, 22.873], [7.308, 1.13, 17.225], [3.641, 2.732, 24.688], [3.641, 1.293, 23.163], [5.502, 4.942, 20.557], [7.142, 7.981, 24.689], [1.89, 5.133, 22.679], [1.892, 9.129, 24.263], [3.521, 3.649, 20.54], [6.889, 4.182, 16.719], [0.14, 6.543, 23.161], [5.392, 9.13, 24.264], [0.14, 1.293, 23.162], [1.891, 7.66, 22.871], [3.641, 10.423, 24.639], [5.289, 0.929, 18.898], [8.801, 2.414, 15.275], [1.708, 10.474, 20.537], [0.505, 3.429, 16.053], [7.14, 1.294, 23.164], [3.641, 6.544, 23.161], [5.472, 10.249, 20.595], [0.309, 1.595, 15.094], [2.14, 1.039, 18.697], [7.008, 7.465, 11.592], [4.933, 5.867, 13.03], [3.268, 3.864, 17.65], [6.29, 10.146, 15.012], [6.984, 6.047, 13.109], [5.499, 0.108, 16.736], [4.57, 5.962, 15.838], [7.53, 4.795, 14.387], [0.287, 8.329, 17.185], [0.417, 7.709, 15.052], [9.297, 4.614, 20.279], [0.333, 6.287, 20.93], [3.612, 0.842, 20.945], [7.283, 3.774, 20.578], [9.857, 5.507, 17.024], [3.413, 5.638, 14.315], [1.795, 6.118, 15.74], [0.124, 0.987, 21.051], [8.861, 4.022, 16.284], [0.047, 0.451, 16.675], [6.835, 9.02, 17.591], [8.833, 9.353, 15.175], [10.266, 0.968, 13.254], [1.842, 9.055, 19.064], [8.623, 10.028, 17.33], [0.931, 4.081, 19.125]]}, "structure_after_r2SCAN": {"cell_angstrom": [10.5, 10.5, 30.0], "elements": "O Si Si O O O Si O O O O Si O Si Si O Si Si O O O Si Si O O O O O O O O O Si O O O Si Si O O O Si O O O O Si O Si O Si O O O O Si O O Si Si O O Si Si O O Si O Si O O O Hf O O Hf O O Hf O O O Hf Hf Hf O O Hf O O Hf O O Hf O O O Hf O O O O O O Hf Hf O O O O O O O O O O O Hf Hf O O O O O O Hf Hf O O Hf O O Hf Hf Hf O O O O Hf O Hf Hf Hf Zr O O O O O U Zr O O O U U O O O O Zr O O U O O O O O Zr O", "tags": "1101111001111010111110111011011110010100000000110000011001111100100100001221221122211221221112221111111221112112122212211121221222112222211112211111111111111111111111111111", "positions_angstrom": [[1.74, 2.917, 9.744], [2.231, 8.353, 9.372], [0.545, 3.571, 8.91], [0.893, 2.852, 12.102], [10.22, 4.437, 10.052], [8.706, 2.624, 11.681], [4.504, 1.942, 11.648], [4.433, 6.752, 5.323], [5.133, 9.379, 5.819], [8.399, 9.447, 10.344], [4.865, 5.501, 9.576], [9.422, 5.618, 10.871], [7.04, 7.182, 13.891], [8.955, 9.348, 6.96], [7.083, 9.006, 11.178], [5.259, 4.156, 5.379], [1.47, 6.74, 11.754], [7.245, 8.758, 14.17], [4.472, 1.518, 15.69], [4.02, 1.316, 13.056], [8.33, 5.178, 11.94], [8.358, 6.497, 8.213], [3.465, 1.939, 14.496], [6.101, 2.235, 11.64], [2.024, 5.224, 11.384], [4.256, 7.725, 7.76], [8.892, 6.589, 9.698], [1.861, 6.951, 13.295], [6.817, 6.023, 8.137], [4.233, 1.164, 10.25], [10.371, 6.561, 11.77], [7.364, 9.466, 12.696], [4.754, 10.362, 9.447], [9.848, 2.943, 7.936], [9.446, 10.3, 8.174], [2.01, 1.304, 14.887], [4.066, 5.213, 5.757], [2.055, 3.598, 11.214], [5.896, 3.523, 7.789], [5.955, 1.586, 5.864], [10.474, 4.151, 5.646], [6.244, 3.152, 6.243], [1.408, 8.662, 7.997], [2.59, 8.597, 5.756], [10.284, 9.016, 6.034], [8.441, 7.936, 7.533], [7.398, 2.563, 10.742], [10.214, 0.932, 10.479], [6.064, 0.06, 6.477], [7.864, 3.404, 6.057], [1.165, 8.214, 6.464], [2.559, 4.74, 5.309], [1.379, 4.453, 7.813], [7.769, 1.426, 9.619], [3.613, 3.296, 11.489], [1.242, 4.994, 6.261], [0.971, 6.608, 6.292], [2.512, 6.729, 9.225], [10.115, 1.818, 11.867], [8.962, 0.287, 9.643], [5.839, 9.687, 10.41], [7.011, 4.015, 10.025], [9.262, 3.897, 6.721], [3.867, 6.323, 8.55], [3.416, 9.435, 9.417], [5.434, 0.229, 7.977], [4.122, 8.143, 6.162], [1.653, 8.141, 10.89], [6.134, 4.733, 8.851], [9.126, 5.378, 7.363], [7.634, 10.082, 6.32], [3.843, 5.244, 7.356], [1.622, 9.636, 17.1], [5.118, 7.357, 22.677], [5.117, 10.08, 22.483], [3.372, 2.254, 18.68], [8.617, 7.356, 22.675], [6.869, 4.87, 24.438], [0.058, 7.383, 19.073], [6.653, 6.054, 20.842], [8.62, 10.08, 22.484], [-0.133, 2.43, 24.488], [8.617, 3.578, 24.065], [5.153, 4.667, 16.973], [6.932, 1.866, 18.878], [3.366, 4.871, 24.438], [8.616, 2.106, 22.675], [1.487, 4.614, 17.228], [3.367, 7.679, 24.49], [6.867, 2.429, 24.493], [8.77, 9.886, 20.387], [-0.052, 8.679, 20.669], [1.194, 8.939, 14.909], [8.619, 8.827, 24.067], [-0.132, 7.679, 24.49], [-0.132, 10.121, 24.44], [8.568, 0.623, 18.82], [1.858, 4.788, 20.366], [5.346, 5.786, 18.585], [3.446, 9.393, 16.6], [7.0, 8.846, 20.503], [8.302, 6.265, 19.024], [9.537, 5.914, 14.875], [-0.134, 4.871, 24.438], [1.618, 3.577, 24.064], [6.457, 7.527, 19.105], [3.446, 5.877, 20.854], [5.328, 3.18, 18.43], [6.867, 10.12, 24.44], [4.71, 8.367, 19.549], [3.258, 3.553, 14.284], [8.619, 4.83, 22.48], [8.257, 3.318, 18.147], [1.618, 10.08, 22.483], [5.118, 4.831, 22.482], [5.118, 2.106, 22.678], [6.824, 0.848, 20.734], [5.118, 3.577, 24.065], [6.867, 6.242, 22.964], [8.967, 8.676, 18.642], [1.682, 5.988, 18.697], [9.769, 3.364, 20.592], [1.618, 2.105, 22.675], [6.991, 0.876, 16.962], [3.368, 2.43, 24.491], [3.367, 0.99, 22.966], [5.149, 4.665, 20.353], [6.868, 7.679, 24.492], [1.617, 4.831, 22.482], [1.618, 8.827, 24.066], [3.527, 3.37, 20.353], [6.976, 4.717, 16.254], [-0.133, 6.241, 22.964], [5.118, 8.827, 24.067], [-0.134, 0.991, 22.965], [1.617, 7.357, 22.674], [3.367, 10.121, 24.441], [4.997, 0.708, 18.683], [8.664, 2.537, 15.209], [1.492, 10.2, 20.345], [0.339, 3.315, 16.05], [6.867, 0.991, 22.966], [3.367, 6.242, 22.964], [5.168, 10.035, 20.39], [0.062, 1.486, 15.071], [2.006, 0.697, 18.439], [6.744, 7.413, 11.139], [4.433, 6.268, 12.727], [3.286, 3.669, 17.106], [6.035, 9.488, 14.91], [6.356, 5.835, 12.392], [5.208, -0.221, 16.507], [4.375, 5.923, 15.714], [6.066, 4.304, 13.469], [0.27, 7.896, 16.968], [0.175, 7.406, 14.94], [8.658, 4.656, 20.08], [0.003, 5.92, 20.66], [3.339, 0.527, 20.813], [6.883, 3.484, 20.38], [9.953, 5.257, 17.512], [3.249, 5.547, 14.215], [1.647, 5.875, 15.599], [-0.09, 0.74, 20.83], [8.859, 4.15, 16.22], [-0.189, 0.169, 16.524], [6.588, 8.786, 17.505], [8.619, 8.901, 15.098], [10.051, 0.961, 13.208], [1.624, 8.741, 18.895], [8.359, 9.891, 17.118], [1.507, 3.371, 18.888]]}, "run_times": ["melt and quench of 2 cells with the learned potential PET-MAD, 64 runs (172 atoms): 4,223 to 6,069 s each on 4 vCPUs (AMD EPYC).", "r²SCAN relaxation, 127 runs (172 atoms): 439 to 5,403 s each on 16 vCPUs (AMD EPYC, Intel Xeon).", "HSE06 single point, 4 runs (172 atoms): 706 to 1,193 s each on 16 vCPUs (AMD EPYC, Intel Xeon)."]}